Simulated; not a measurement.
{"molecule": "InH2(SMe)", "what": "The cross section and rate for the ionisation of dihydrido(methanethiolato)indium by electrons, with its polarisability, in the gas", "formula": "CH5InS", "ligands": {"SMe": "methanethiolato"}, "about": "Each species is calculated as one molecule in vacuum, in its lowest form found. Molecules are chosen to fill series, and some have never been made.", "series": ["The ions of MH2(SMe), in the gas", "The ions of In(SMe)X2, in the gas", "The ions of InH2X, in the gas", "The ions of InH₃₋ₙ(SMe)ₙ, in the gas"], "method": {"structure": "The lowest form found of the neutral, a singlet, from starts that the learned potential OrbMol-v2 proposed. It was relaxed in ωB97X-D3(BJ), in PySCF.", "cross_section": "The binary-encounter-Bethe (BEB) model of Kim and Rudd (Phys. Rev. A 50, 3954), a formula with no fitted constant, on the binding and kinetic energies of Hartree–Fock orbitals from PySCF 2.15.1. Those are in def2-TZVP. The level with the largest share (96%) of the orbital that ωB97X-D3(BJ)'s ion lacks is moved to ωB97M-V's vertical ionisation energy, as is any that lies above that, and the others keep Hartree–Fock's energies, which are often too deep. The rates depend strongly on those levels, so they're rougher than the peak. It's the total over all the ions that a collision gives, but leaves out excitation followed by autoionisation. Orbitals of like energies are listed together. Atoms beyond Ne have that basis uncontracted, and SBKJC core potentials, after Huo and Kim (Chem. Phys. Lett. 319, 576). Ionisation from those cores is left out.", "on_G₀W₀'s_levels": "The same sum, on ωB97X-D3(BJ)'s orbitals in that basis, with their binding energies from PySCF's G₀W₀ (density-fitted, by analytic continuation), and with no level moved. Each estimates a band of the photoelectron spectrum, without spin–orbit coupling, though beyond about 20 eV a real band often breaks up into satellites. Levels that DFT puts deeper than 40 eV only keep DFT's energies, and are marked so. A level's make-up is Löwdin's, in the free atoms' orbitals.", "dipole_and_polarisability": "ωB97M-V without its VV10 term, in PySCF, with all electrons in x2c-TZVPPall and diffuse functions. The polarisability is the electronic part alone, from the dipole in small static fields."}, "checks_against_measurements": ["On 13 measured peak cross sections of main-group molecules (etchants, CO2 and halides of Si, Ga, Ge and Sn), BEB on Hartree–Fock's levels is off by a mean of 1.54 Å² (20.6%), and it misses the limits that were set beforehand (20% in values, 50% in their differences, and 85% of those with the right sign). Its mean signed error is -9.8%, and its largest is 3.71 Å². Its differences between related molecules are 38% off, and 10 of the 11 that are clearly not zero have the right sign. On those 13, BEB on G₀W₀'s levels is off by 22.7%, and misses the limits too. On 7 more (alcohols, oxides of nitrogen and C2H2), which are too few to judge, the two are off by 12.5% and 20.6%, or 16.1% and 19.5% with a rough value for SiMe4.", "The rates, and the cross sections away from the peak, aren't checked.", "On 240 measured photoelectron bands up to 20 eV, of 50 small closed-shell molecules with no metal (matched in order), G₀W₀ is off by a mean of 0.24 eV (1.6%) and at most 1.0 eV, which passes the limit of 3% that was set beforehand. On 58 measured first bands of closed shells, many with heavy atoms, G₀W₀ is off by a mean of 0.15 eV (1.3%) and at most 0.5 eV, which passes the limit of 3% that was set beforehand. Radicals' aren't checked.", "On 16 measured polarisabilities (of hydrides, halides, three metallocenes and OsO4), ωB97M-V is off by a mean of 0.31 Å³ (3.6%), which passes the limit of 6% that was set beforehand, as do its trends. It had no case like this one, so this counts as unchecked."], "vertical_ionisation_energy_eV": {"ωB97M-V": 8.96, "PBE0-D3(BJ)": 8.88, "r²SCAN-D4": 8.88, "B2GP-PLYP-D3(BJ)": 8.92, "CCSD(T)": 9.02}, "Hartree–Fock_orbitals_[binding_eV,kinetic_eV,electrons]": [[9.5, 19.5, 2, "moved to the ionisation energy"], [10.2, 22.2, 2], [11.4, 19.5, 2], [13.0, 23.5, 2], [14.8, 20.6, 2], [15.8, 25.3, 2], [16.3, 22.6, 2], [22.6, 25.0, 2], [27.4, 50.4, 2], [28.2, 120.7, 8], [28.7, 96.3, 2], [97.7, 89.6, 6], [144.9, 59.7, 2], [306.2, 436.0, 2]], "BEB_cross_section_Å²": {"10 eV": 0.239, "12 eV": 1.05, "15 eV": 2.61, "20 eV": 5.3, "30 eV": 8.65, "50 eV": 11.2, "70 eV": 11.6, "100 eV": 11.1, "200 eV": 8.67, "500 eV": 5.12, "1000 eV": 3.13}, "its_peak": {"eV": 67, "Å²": 11.6}, "BEB_rate_coefficient_for_Maxwellian_electrons_m³_per_s": {"kT = 2 eV": {"value": 5.1e-16, "with_the_methods'_highest_and_lowest_ionisation_energies": [5e-16, 5.3e-16]}, "kT = 3 eV": {"value": 3.6e-15, "with_the_methods'_highest_and_lowest_ionisation_energies": [3.5e-15, 3.6e-15]}, "kT = 5 eV": {"value": 2e-14, "with_the_methods'_highest_and_lowest_ionisation_energies": [2e-14, 2e-14]}, "kT = 10 eV": {"value": 9.2e-14, "with_the_methods'_highest_and_lowest_ionisation_energies": [9.1e-14, 9.2e-14]}}, "on_G₀W₀'s_levels": {"G₀W₀_levels_[binding_eV,kinetic_eV,electrons,make-up]": [[9.1, 20.1, 2, "85% S 3p"], [9.8, 22.9, 2, "70% S 3p"], [10.9, 20.6, 2, "63% H 1s, 26% In 5p"], [12.4, 24.3, 2, "40% S 3p, 26% C 2p"], [14.1, 23.2, 2, "37% H 1s, 30% C 2p"], [14.9, 25.5, 2, "58% C 2p, 33% H 1s"], [15.2, 21.1, 2, "33% C 2p, 29% H 1s"], [19.8, 27.4, 2, "39% S 3s"], [24.0, 79.8, 2, "54% In 4d, 20% C 2s"], [24.7, 64.1, 2, "46% In 4d, 23% S 3s"], [24.7, 119.1, 8, "98% In 4d"], [85.4, 89.9, 6, "100% In 4p", "DFT's"], [128.6, 60.5, 2, "99% In 4s", "DFT's"], [280.1, 435.5, 2, "99% C 1s", "DFT's"]], "BEB_cross_section_Å²": {"10 eV": 0.223, "12 eV": 1.14, "15 eV": 2.85, "20 eV": 5.77, "30 eV": 9.5, "50 eV": 12.2, "70 eV": 12.6, "100 eV": 12.0, "200 eV": 9.4, "500 eV": 5.54, "1000 eV": 3.38}, "its_peak": {"eV": 66, "Å²": 12.6}, "BEB_rate_coefficient_for_Maxwellian_electrons_m³_per_s": {"kT = 2 eV": 5.5e-16, "kT = 3 eV": 3.9e-15, "kT = 5 eV": 2.2e-14, "kT = 10 eV": 1e-13}, "agreement": "Its first level, at 9.09 eV, is 1% above ωB97M-V's vertical ionisation energy. Its peak is 9% above that on Hartree–Fock's levels, and its rate at kT = 3 eV is 9% above theirs."}, "in_ωB97M-V": {"dipole_moment_D": 1.47, "mean_polarisability_Å³": 11.2}, "atoms_in_ωB97X-D3(BJ)_Å": "In 0.000 0.000 0.000; H -1.251 -1.120 -0.306; H -0.074 1.712 0.017; C 3.136 0.618 0.733; S 2.136 -0.881 0.465; H 3.527 0.608 1.750; H 2.553 1.527 0.586; H 3.971 0.616 0.032", "run_times": ["ωB97X-D3(BJ) relaxations of a neutral species, with its vibrations, and its single points in four functionals and with spin–orbit coupling, and its ions at that structure, its Hartree–Fock orbitals and its dipole in small fields, in PySCF (8 atoms): 222 s on 4 vCPUs (AMD EPYC).", "ωB97X-D3(BJ) single points of a neutral and its cation, with the neutral's Hartree–Fock orbitals and G0W0 levels, in PySCF (8 atoms): 48 s on 4 vCPUs (Intel Xeon)."]}